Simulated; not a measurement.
{"film": "amorphous Ga–Zn oxide (Ga:Zn = 1:5)", "defect": "none", "method": "Plane-wave PAW DFT in VASP 6.6.1, with the potentials In_d, Ga_d_GW, Zn, O and H, at 450 eV, in a periodic amorphous cell of about 72 metal atoms, made self-consistent at the one k-point (¼, ¼, ¼). Each run begins with a rough one in PBEsol, which in a charged cell gives a BRMIX warning, as it starts from neutral atoms. Every run is a single point at a structure that r²SCAN relaxed in our DFT code, in a cell that a learned potential had quenched. r²SCAN and LAK are meta-GGAs, and HSE06 is a screened hybrid. A quadrupole coupling, as NMR sees it, is C_Q = eQV_zz/h, where V_zz is the largest principal value in size of the electric field gradient at the nucleus, with the atoms at rest and no spin. η is that tensor's asymmetry, from 0 to 1, and near 1 the sign of C_Q means little. Q is 2.85783 for ²H, −25.58 for ¹⁷O, 772 for ¹¹⁵In, 107 for ⁷¹Ga and 122 for ⁶⁷Zn, in mb (Pyykkö, Mol. Phys. 116, 1328, 2018), the last good to 8%. The cores are frozen, so their polarisation is left out. Semicore r²SCAN frees the s and p shells under the metals' d shells, with their _sv_GW potentials at 520 eV. In, Ga and Zn count as bonded to O within 2.65, 2.35 and 2.5 Å, and to H within 2.45, 2.2 and 2.25, and H to O within 1.3.", "film's_making": "The film is modelled by 7 cubic, periodic and stoichiometric cells of 150 atoms, with no surface and no hydrogen of their own. A learned potential cooled each from a melt, at 30 K/ps from 1,900 to 700 K, at no pressure. Most compositions were cooled more slowly, but those like this one then tend to crystallise. 1 more of this film's cells was dropped for beginning to crystallise. r²SCAN relaxed the cells to zero pressure, though a cube keeps a shear stress of about 1 GPa, and aged them: it put a vacancy (neutral, and +2) or a proton at each O, or a hydride beside each metal atom, relaxed, undid that and relaxed again, and kept any form that was over 0.04 eV lower with no O–O or metal–metal bond. A wider search can still find lower ones. A sputtered or ALD film isn't made so, and its structure may differ.", "known_errors": "Against PySCF's r²SCAN with all electrons in 11 small molecules, the gradients at In, Ga and Zn were on average 10 to 12% too small with the usual potentials, and 2 to 4% with semicore ones, which free the next s and p shells. With either they were about 4% too small at O, and 3% too large at H. In four cells of amorphous InGaZnO₄, semicore potentials raised In's by 10%, Ga's by 9% and Zn's by 4%. No value here is corrected for that. In five defects' cells with the usual potentials, a cutoff of 600 eV or four k-points moved an element's in r²SCAN by under 1% on average. No larger cell was tried, and no second code has repeated a film.", "lab_check": "Against seven measured couplings of Zn, Ga and O in crystalline oxides and hydroxides, r²SCAN's median miss was 20%, which misses our bar of 15%, LAK's 20% and HSE06's 18%. r²SCAN's were 20 to 26% too small at three Ga, 43% at the one Zn, and up to 17% too large at three O. With semicore potentials, which we tried afterwards, its median miss was 18%. We found none at In or H, or in a film.", "series": "Quadrupole couplings: perfect cells of amorphous Ga–Zn oxide (Ga:Zn = 1:5)", "cell": {"name": "cell 6", "atoms": "Ga12 Zn60 O78", "side_Å": 12.24, "film's_density_g/cm³": 5.27}, "⁷¹Ga": {"columns": "the atom (and its neighbours), its shortest and longest bonds in Å, C_Q in MHz in r²SCAN, LAK, HSE06 and semicore r²SCAN, and η in r²SCAN", "rows": ["0 (4 O) 1.81 1.87 12.9 12.9 13.4 14.1 0.69", "1 (5 O) 1.86 2.01 3.8 3.8 4.0 3.4 0.49", "2 (5 O) 1.89 2.11 -23.3 -23.6 -24.2 -25.5 0.90", "3 (4 O) 1.81 1.85 6.6 6.6 6.8 7.1 0.47", "4 (4 O) 1.82 1.93 17.5 17.4 18.3 19.1 0.59", "5 (4 O) 1.83 1.91 7.3 7.3 7.7 7.8 0.33", "6 (4 O) 1.81 1.87 17.2 17.2 17.9 18.9 0.74", "7 (5 O) 1.85 2.21 15.2 15.6 15.7 15.6 0.80", "8 (4 O) 1.81 1.89 -12.0 -12.0 -12.5 -13.5 0.94", "9 (4 O) 1.81 1.87 -15.1 -15.1 -15.9 -16.6 0.59", "10 (5 O) 1.85 2.29 -13.5 -13.7 -14.0 -14.2 0.88", "11 (4 O) 1.80 1.90 18.4 18.4 19.2 19.8 0.41"], "mean_size_of_C_Q_MHz": {"all": {"r²SCAN": 13.6, "LAK": 13.6, "HSE06": 14.2, "semicore r²SCAN": 14.6}, "the 8 with 4 O": {"r²SCAN": 13.4, "LAK": 13.4, "HSE06": 14.0, "semicore r²SCAN": 14.6}, "the 4 with 5 O": {"r²SCAN": 14.0, "LAK": 14.2, "HSE06": 14.5, "semicore r²SCAN": 14.7}}}, "⁶⁷Zn": {"columns": "the atom (and its neighbours), its shortest and longest bonds in Å, C_Q in MHz in r²SCAN, LAK, HSE06 and semicore r²SCAN, and η in r²SCAN", "rows": ["12 (4 O) 1.91 2.16 -32.8 -33.1 -34.6 -33.3 0.45", "13 (4 O) 1.94 2.14 -18.2 -18.4 -18.9 -18.9 0.65", "14 (4 O) 1.93 2.01 -13.0 -13.2 -13.6 -12.6 0.55", "15 (4 O) 1.98 2.04 36.6 37.3 36.9 38.6 0.18", "16 (4 O) 1.92 2.08 22.4 22.9 22.6 24.1 0.60", "17 (4 O) 1.87 2.07 -22.5 -22.8 -23.3 -23.2 0.96", "18 (4 O) 1.94 2.03 -16.5 -16.8 -17.3 -17.8 0.52", "19 (4 O) 1.95 2.07 16.6 17.0 17.1 17.4 0.63", "20 (4 O) 1.95 2.08 -11.0 -11.2 -11.5 -11.4 0.57", "21 (4 O) 1.85 2.37 -40.1 -40.4 -42.5 -41.9 0.84", "22 (4 O) 1.93 2.07 15.1 15.3 15.5 15.0 0.58", "23 (4 O) 1.89 2.03 -21.8 -22.1 -23.1 -23.5 0.74", "24 (4 O) 1.96 2.02 -13.2 -13.5 -13.9 -13.6 0.84", "25 (4 O) 1.90 2.14 24.9 25.4 25.3 25.4 0.11", "26 (4 O) 1.91 2.02 -13.2 -13.5 -13.8 -12.9 0.56", "27 (4 O) 1.95 2.05 -18.4 -18.7 -19.2 -19.5 0.46", "28 (5 O) 1.98 2.29 15.9 16.3 16.0 16.7 0.42", "29 (4 O) 1.95 2.09 34.7 35.5 35.0 36.6 0.26", "30 (5 O) 1.93 2.27 -24.9 -25.4 -25.8 -25.5 0.83", "31 (4 O) 1.92 2.08 22.8 23.3 23.4 23.9 0.42", "32 (4 O) 1.94 2.11 -18.7 -19.1 -19.2 -18.7 0.76", "33 (4 O) 1.90 2.02 18.0 18.4 18.2 18.9 0.68", "34 (4 O) 1.94 2.04 16.2 16.5 16.4 17.1 0.69", "35 (4 O) 1.91 2.10 19.0 19.3 19.4 20.0 0.77", "36 (4 O) 1.93 2.02 29.7 30.2 30.0 30.8 0.11", "37 (4 O) 1.98 2.08 -13.8 -14.1 -14.3 -14.4 0.44", "38 (5 O) 2.01 2.47 -16.2 -16.5 -16.7 -17.5 0.29", "39 (4 O) 1.94 2.02 13.6 13.9 13.9 13.4 0.47", "40 (5 O) 1.99 2.23 -11.5 -11.9 -11.8 -11.8 0.72", "41 (4 O) 1.90 2.16 -19.4 -19.7 -19.9 -21.1 0.66", "42 (4 O) 1.95 2.00 16.2 16.6 16.6 16.8 0.24", "43 (4 O) 1.96 2.16 18.3 18.8 18.8 19.0 0.18", "44 (4 O) 1.87 2.14 34.4 34.9 35.0 35.0 0.73", "45 (4 O) 1.93 2.04 20.3 20.9 20.9 20.9 0.78", "46 (4 O) 1.93 2.12 24.4 25.0 24.9 24.9 0.45", "47 (4 O) 1.94 2.04 -14.0 -14.2 -14.5 -14.4 0.70", "48 (4 O) 1.91 2.28 29.8 30.6 30.6 30.5 0.44", "49 (4 O) 1.92 2.07 -17.3 -17.7 -18.1 -17.7 0.36", "50 (4 O) 1.92 2.12 26.6 27.1 26.9 26.9 0.10", "51 (4 O) 1.89 2.11 41.9 42.6 42.3 44.0 0.59", "52 (4 O) 1.94 2.05 21.5 21.9 22.0 22.3 0.90", "53 (4 O) 1.92 2.05 19.7 20.2 20.0 19.6 0.17", "54 (4 O) 1.98 2.04 21.9 22.4 22.2 23.4 0.75", "55 (4 O) 1.94 2.02 10.4 10.7 10.6 10.4 0.57", "56 (4 O) 1.94 2.07 -16.0 -16.2 -16.6 -16.5 0.94", "57 (4 O) 1.92 2.05 12.7 12.9 13.1 12.7 0.81", "58 (4 O) 1.91 2.16 29.8 30.4 30.2 31.3 0.91", "59 (4 O) 1.92 2.26 33.6 34.2 34.2 33.9 0.39", "60 (4 O) 1.89 1.99 17.6 17.7 17.8 17.3 0.13", "61 (4 O) 1.96 2.01 -11.3 -11.5 -11.7 11.4 0.96", "62 (4 O) 1.98 2.07 14.0 14.4 14.4 14.1 0.76", "63 (4 O) 1.88 2.05 20.8 21.1 21.4 20.5 0.80", "64 (4 O) 1.92 2.03 11.0 11.2 11.2 11.9 0.74", "65 (4 O) 1.90 1.98 -17.4 -17.6 -18.4 -17.8 0.71", "66 (4 O) 1.91 2.01 10.8 10.9 11.0 10.1 0.50", "67 (5 O) 1.97 2.33 24.8 25.4 25.0 26.7 0.80", "68 (4 O) 1.95 2.09 40.4 41.3 40.6 42.4 0.31", "69 (4 O) 1.94 2.05 -19.4 -19.7 -20.2 -19.8 0.79", "70 (4 O) 1.87 2.17 35.4 36.1 36.0 36.7 0.69", "71 (4 O) 1.89 2.08 -26.5 -26.8 -27.6 -27.5 0.40"], "mean_size_of_C_Q_MHz": {"all": {"r²SCAN": 21.1, "LAK": 21.5, "HSE06": 21.7, "semicore r²SCAN": 21.9}, "the 55 with 4 O": {"r²SCAN": 21.4, "LAK": 21.8, "HSE06": 21.9, "semicore r²SCAN": 22.1}, "the 5 with 5 O": {"r²SCAN": 18.7, "LAK": 19.1, "HSE06": 19.1, "semicore r²SCAN": 19.6}}}, "¹⁷O": {"columns": "the atom (and its neighbours), its shortest and longest bonds in Å, C_Q in MHz in r²SCAN, LAK, HSE06 and semicore r²SCAN, and η in r²SCAN", "rows": ["72 (Ga2Zn) 1.81 1.95 5.28 5.04 5.43 5.28 0.24", "73 (GaZn3) 1.97 2.00 2.87 2.76 2.93 2.87 0.95", "74 (Zn4) 1.92 2.03 -0.97 -0.90 -1.01 -0.96 0.13", "75 (Ga3) 1.86 2.11 3.91 3.68 4.06 3.92 0.72", "76 (Zn4) 1.98 2.05 1.81 1.72 1.87 1.81 0.89", "77 (Zn4) 1.94 2.16 3.61 3.39 3.72 3.60 0.08", "78 (Zn4) 1.96 2.05 -2.10 -2.04 -2.13 -2.07 0.91", "79 (Ga2Zn2) 1.87 2.21 -1.91 -1.82 -2.03 -1.92 0.19", "80 (GaZn2) 1.80 1.98 4.34 4.01 4.53 4.33 0.33", "81 (Zn4) 1.85 2.07 2.40 2.29 2.46 2.39 0.79", "82 (Ga2Zn2) 1.88 2.29 3.10 2.97 3.18 3.11 0.71", "83 (Zn4) 1.94 2.09 1.81 1.77 1.84 1.81 0.88", "84 (GaZn2) 1.81 1.99 5.28 4.95 5.46 5.27 0.57", "85 (GaZn3) 1.84 2.22 1.47 1.31 1.59 1.47 0.24", "86 (Zn4) 1.98 2.01 -1.82 -1.61 -1.94 -1.81 0.79", "87 (GaZn3) 1.88 2.07 2.85 2.72 2.91 2.85 0.97", "88 (Zn4) 1.87 1.96 -1.55 -1.47 -1.61 -1.55 0.38", "89 (Zn4) 1.95 2.07 -1.68 -1.66 -1.66 -1.67 0.69", "90 (GaZn3) 1.92 2.11 -2.87 -2.75 -3.02 -2.87 0.43", "91 (GaZn2) 1.88 1.98 3.54 3.31 3.61 3.51 0.44", "92 (GaZn3) 1.85 2.14 -3.40 -3.24 -3.54 -3.41 0.82", "93 (Zn4) 1.94 2.23 -1.53 -1.57 -1.54 -1.52 0.43", "94 (GaZn3) 1.93 2.07 2.43 2.25 2.52 2.42 0.31", "95 (Zn4) 1.94 2.06 2.53 2.43 2.59 2.51 0.76", "96 (GaZn3) 1.90 2.03 1.84 1.85 1.85 1.84 0.87", "97 (Zn4) 1.96 2.05 -2.00 -1.91 -2.07 -2.00 0.78", "98 (GaZn3) 1.89 2.08 2.05 1.90 2.12 2.05 0.56", "99 (GaZn3) 1.83 2.27 -3.83 -3.67 -3.98 -3.83 0.47", "100 (GaZn3) 1.82 2.11 2.48 2.25 2.63 2.48 0.49", "101 (Zn4) 1.96 2.01 2.02 2.00 2.04 2.00 0.42", "102 (GaZn3) 1.87 2.09 -3.14 -2.98 -3.29 -3.15 0.97", "103 (GaZn3) 1.92 2.26 5.68 5.35 5.91 5.68 0.37", "104 (Zn4) 1.93 2.08 -1.98 -1.97 -1.96 -1.96 0.35", "105 (GaZn3) 1.86 2.09 -1.95 -1.85 -2.06 -1.97 0.93", "106 (GaZn3) 1.93 2.16 4.01 3.83 4.13 3.99 0.90", "107 (GaZn3) 1.83 2.04 2.77 2.65 2.83 2.76 0.35", "108 (Zn4) 1.87 2.12 2.52 2.44 2.53 2.51 0.75", "109 (Zn5) 1.92 2.47 3.64 3.40 3.78 3.64 0.92", "110 (Zn4) 1.91 2.05 3.09 3.02 3.09 3.07 0.84", "111 (GaZn3) 1.87 2.08 -2.86 -2.78 -2.96 -2.88 0.53", "112 (GaZn3) 1.87 2.15 1.92 1.74 2.03 1.92 0.54", "113 (GaZn3) 1.86 2.16 2.63 2.52 2.74 2.63 0.85", "114 (GaZn2) 1.86 1.95 4.49 4.25 4.67 4.49 0.63", "115 (Zn4) 1.87 2.02 2.47 2.31 2.59 2.47 0.38", "116 (GaZn3) 1.86 2.14 -1.58 -1.50 -1.70 -1.61 0.08", "117 (Zn4) 1.95 2.06 2.57 2.53 2.59 2.55 0.35", "118 (Ga2Zn2) 1.86 2.17 3.74 3.63 3.81 3.74 0.75", "119 (Zn4) 1.87 2.02 2.35 2.25 -2.39 2.35 0.98", "120 (GaZn3) 1.86 2.10 -2.83 -2.74 -2.94 2.83 1.00", "121 (Zn4) 1.91 2.05 1.75 1.74 1.73 1.76 0.76", "122 (GaZn3) 2.03 2.12 3.11 2.99 3.19 3.10 0.20", "123 (GaZn2) 1.83 2.02 -3.82 -3.66 -3.93 -3.83 0.91", "124 (GaZn3) 1.94 2.14 2.18 2.09 2.26 2.18 0.75", "125 (Zn4) 1.92 2.07 2.81 2.65 2.92 2.79 0.48", "126 (Ga2Zn) 1.86 2.04 4.31 4.14 4.42 4.31 0.67", "127 (Zn4) 1.91 1.98 1.01 1.01 0.99 1.01 0.87", "128 (Zn4) 1.95 2.01 2.14 2.06 2.21 2.13 0.81", "129 (Zn4) 1.94 2.01 -1.88 -1.74 -1.98 -1.88 0.73", "130 (Zn4) 1.91 2.08 2.35 2.25 2.42 2.35 0.95", "131 (GaZn2) 1.81 1.95 4.63 4.41 4.78 4.63 0.24", "132 (GaZn3) 1.91 2.08 -3.34 -3.22 -3.46 -3.34 0.86", "133 (GaZn2) 1.85 1.98 4.15 4.02 4.27 4.14 0.12", "134 (GaZn2) 1.85 1.93 3.38 3.13 3.55 3.39 0.22", "135 (Zn5) 1.96 2.37 -2.65 -2.55 -2.70 -2.64 0.52", "136 (Zn4) 1.94 2.12 1.45 1.29 1.52 1.45 0.91", "137 (Zn4) 1.87 2.27 -3.12 -2.93 -3.21 -3.11 0.86", "138 (GaZn2) 1.81 1.92 4.29 4.05 4.45 4.29 0.31", "139 (GaZn2) 1.81 1.98 3.90 3.71 4.03 3.89 0.18", "140 (GaZn2) 1.81 1.92 4.20 3.91 4.39 4.19 0.71", "141 (GaZn2) 1.82 1.89 3.40 3.19 3.56 3.41 0.61", "142 (Zn4) 1.94 1.96 -1.73 -1.71 -1.73 -1.72 0.10", "143 (GaZn3) 1.87 2.28 3.27 3.09 3.39 3.27 0.67", "144 (GaZn2) 1.82 1.90 4.14 3.88 4.31 4.14 0.53", "145 (Zn3) 1.89 1.92 5.34 4.91 5.50 5.33 0.51", "146 (Zn4) 1.93 1.96 1.40 1.21 1.50 1.41 0.93", "147 (Zn4) 1.95 2.06 -1.68 -1.57 -1.77 -1.67 0.27", "148 (GaZn3) 1.84 2.09 3.12 2.99 3.20 3.12 0.90", "149 (GaZn3) 1.85 2.29 3.31 3.11 3.45 3.30 0.28"], "mean_size_of_C_Q_MHz": {"all": {"r²SCAN": 2.86, "LAK": 2.72, "HSE06": 2.96, "semicore r²SCAN": 2.86}, "the 17 with 3 metals": {"r²SCAN": 4.26, "LAK": 4.01, "HSE06": 4.41, "semicore r²SCAN": 4.26}, "the 59 with 4 metals": {"r²SCAN": 2.45, "LAK": 2.34, "HSE06": 2.53, "semicore r²SCAN": 2.45}}}, "run_times": ["r²SCAN ground state, with core levels and field gradients, in VASP (150 atoms): 452 s on 16 vCPUs (AMD EPYC).", "LAK ground state, with core levels and field gradients, in VASP (150 atoms): 452 s on 16 vCPUs (Intel Xeon).", "HSE06 ground state, with core levels and field gradients, in VASP (150 atoms): 2,815 s on 16 vCPUs (Intel Xeon).", "semicore r²SCAN ground state, with core levels and field gradients, in VASP (150 atoms): 2,687 s on 16 vCPUs (AMD EPYC)."]}